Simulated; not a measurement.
{"formula": "Rb2CoBr2F2", "space_group": "C2/m", "property": "refractive index and optical absorption", "method": {"name": "r²SCAN+U+rVV10 by independent particles, moved to HSE06's gap, without excitons, local fields, phonons or spin–orbit coupling", "program": "dft", "known_error": "We have no test on magnets, and in our tests on 54 other crystals with direct gaps over 1.2 eV, it missed the refractive index measured below the gap by 3% on average."}, "notes": ["In a magnet one shift for all transitions is crude, and those within an ion's own shell, which colour many such crystals, are missing.", "The onsets share the error of HSE06's gap. In our tests on 44 magnetic insulators of 3d metals, HSE06 missed the measured gap, mostly an edge of absorption, by 0.7 eV on average, and was usually too wide.", "Coordinates of k are in the reciprocal axes of the conventional cell.", "The remaining notes are on the crystal's structure and ground state.", "In our tests on five chlorides and bromides, the gap in r²SCAN with a U was up to 1.5 eV too narrow. We have tested no fluoride, whose gap may be several eV too narrow.", "r²SCAN+U+rVV10 can choose the wrong magnetic order, or give one to a crystal that really has none."], "caution": "The crystal's structure or ground state is in some doubt; see the notes after the results.", "values": {"refractive_index_at_long_wavelengths": 1.67, "electronic_permittivity": 2.78, "refractive_index_at_589_nm": 1.69, "refractive_index_at_589_nm_by_polarisation": {"at 17° from a": 1.64, "at 14° from c": 1.7, "along b": 1.72}, "birefringence_at_long_wavelengths": 0.074, "birefringence_at_589_nm": 0.083, "abbe_number": 43, "onset_of_direct_absorption_at_1_per_μm_eV": 5.26, "onset_above_band_gap_eV": 0.55, "onset_of_direct_absorption_at_10_per_μm_eV": 5.92, "direct_absorption_at_589_nm_per_μm": 0, "efficiency_of_an_ideal_solar_cell_0.5_μm_thick_by_direct_absorption_percent": 0.0}, "structure": {"cell": {"a": 12.915, "b": 4.047, "c": 7.546, "beta": 120.99}, "sites": [["Rb", "4i", 0.1835, 0, 0.7218], ["Co", "2a", 0, 0, 0], ["Br", "4i", 0.4552, 0, 0.7259], ["F", "4i", 0.165, 0, 0.069]], "relaxed_in": "r²SCAN+U+rVV10 (U = 2.3 eV on Co)", "starting_structure": "a calculated one from the Alexandria database"}, "ground_state": {"method": "r²SCAN+U+rVV10", "program": "dft", "energy_above_hull_meV_per_atom": 52, "magnetic_order": "ferromagnetic", "kind_of_order_is_decided_in_this_method": false}, "notes_on_the_results": {"notes": ["Every transition is moved up by 1.15 eV, which makes the least direct gap 4.71 eV, as in HSE06. That is also its band gap.", "The transition across r²SCAN+U+rVV10's least direct gap, at a point near k = (0, 0.47, 0), is forbidden or nearly so: its Kane energy 2|p|²/m is under 0.01 eV. The first transition at that point whose mean Kane energy is 1 eV or more lies 2.23 eV higher.", "Direct absorption that is under 1 per μm, but can still matter in a thick piece, begins at the least direct gap of 4.71 eV.", "Some polarisation reaches 1 per μm at 5.24 eV, and at 5.55 eV all of them do, a spread of 0.31 eV. The first polarisation lies along b and the last at 42° from c, 90° apart.", "Up to 12 eV, the mean ε₂, smoothed by 0.1 eV, has 5 peaks, of which the lowest in energy and the most prominent are 1.6 at 6.2 eV, 1.4 at 7.0 eV, 4.0 at 9.2 eV and 3.3 at 10.9 eV.", "The remaining notes are on the crystal's structure and ground state.", "The magnetic order is undecided, since the lowest states are too close to rank with confidence."]}, "run_times": {"this_property": ["HSE06 single point with band energies (7 atoms, 36 k-points, bands at 7 k-points, spin-polarised): 28 s on 16 vCPUs (Intel Xeon).", "r²SCAN+U+rVV10 single point with independent-particle optics (7 atoms, 240 k-points, 120-point k-mesh for the optics, 70 bands, k·p interpolation between the k-points, spin-polarised): 34 s on 16 vCPUs (Intel Xeon).", "r²SCAN+U+rVV10 single point with independent-particle optics (7 atoms, 240 k-points, 1 k-point for the optics, 22 empty bands, spin-polarised): 57 s on 16 vCPUs (Intel Xeon).", "Together these used 32 vCPU-minutes."]}}